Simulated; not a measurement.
{"material": "amorphous B₃₄Si₂₉N₂₁H₁₆ at 2.310 g/cm³", "family": "covalent amorphous films", "design": {"base": "B", "second": "H", "second_percent": 16, "third": "N", "third_percent": 21, "fourth": "Si", "fourth_percent": 29, "packing": 91}, "nominal_atomic_percent": {"B": 34.0, "H": 16.0, "N": 21.0, "Si": 29.0}, "method": "One cell of this glass, which learned potentials quenched from the melt and DFT then relaxed. One cell's values scatter about the glass's. Springs hindered gas molecules from forming while it was hot, and where there is Si they also hinder any O from bonding to C or H. The density is an input. So fast a quench leaves far more dangling bonds than a real film has, and the composition may really crystallise or unmix. VASP then calculated the cells in r²SCAN+rVV10 at one k-point, without spin. A cell counts as relaxed if no force is over 0.15 eV/Å. A learned potential proposes how the ions follow a strain or a field, and directions in which it slides are pinned. That can leave one cell's modulus a fifth too high. The moduli are Voigt's averages, an upper bound. Neighbours are counted within 0.4 Å of the sum of their covalent radii but not across four-membered rings, and their means are over the atoms other than hydrogen. The mean bond length averages each kind of bond's median, and leaves out bonds to hydrogen. The formation energy is from the elements' crystals and molecules, whose runs had their own cutoff and k-meshes, with no correction. The electrons' responses are plain r²SCAN's. The spectrum is of independent electrons on a finer mesh, with the empty bands raised by HSE06's shift. The index is at 633 nm, from ε∞ in a finite field, with that spectrum's dispersion. A defect's absorption can pull a cell's index below √ε∞.", "check_against_measurements": {"summary": "Against measurements on deposited films, at their measured densities, this method's mean error, and its root-mean-square error in a change, were: Young's modulus 15% high and 31% (9 cases, and 4 with no value); index 31% high and 76% (10 cases, and 7 with no value); dielectric constant κ 4% low and 23% (13 cases, and 1 with no value). Over amorphous materials of all sorts, they were 1% high and 2% for 50 bond lengths, and 1% high and 13% for 53 coordination numbers. The index did no better than predicting no change. No formation energy or thermal conductivity was compared.", "properties": {"Young's modulus": {"bar": "missed, with an error in a change of 31%, against a bar of 22% and 143% for predicting no change", "least_change_taken_as_resolved": "37%"}, "dielectric constant κ": {"bar": "missed, with an error in a change of 23%, against a bar of 15% and 40% for predicting no change", "least_change_taken_as_resolved": "27%"}, "mean bond length": {"bar": "missed, with an error in a change of 2.7% among films, against a bar of 2% and 22% for predicting no change", "least_change_taken_as_resolved": "4%"}, "mean coordination number": {"bar": "missed, with an error in a change of 13% (15% among films), against a bar of 10% and 69% for predicting no change", "least_change_taken_as_resolved": "17%"}}, "failed": {"refractive index": "an error in a change of 76%, against a bar of 3.5% and 18% for predicting no change"}}, "caution": "Some of these results are doubtful; see the notes after them.", "atoms_in_the_cell": {"B": 38, "H": 18, "N": 24, "Si": 32}, "density_g_per_cm3": 2.31, "youngs_modulus_gpa": 166.571, "mean_coordination": 4.128, "mean_bond_length_angstrom": 1.852, "formation_energy_ev_per_atom": -0.241, "pressure_gpa": 0.754, "static_dielectric_constant": 12.206, "refractive_index": 3.132, "bulk_modulus_gpa": 105.93, "shear_modulus_gpa": 67.279, "electronic_dielectric_constant": 8.522, "hse06_gap_between_levels_at_gamma_ev": 1.061, "failures": [], "structure_from_the_learned_potential": {"cubic_cell_side_angstrom": 10.615, "positions_angstrom": {"B": [[8.151, 0.514, 7.946], [2.055, 8.628, 6.338], [9.598, 10.053, 7.777], [4.975, 2.629, 2.659], [10.342, 2.23, 10.174], [5.392, 5.524, 9.882], [3.523, 8.682, 2.571], [9.469, 0.871, 6.775], [10.505, 10.157, 9.224], [9.793, 0.606, 10.42], [5.095, 5.588, 1.133], [8.662, 2.152, 7.654], [3.362, 5.327, 1.364], [10.01, 9.102, 3.235], [9.749, 2.986, 8.735], [7.8, 1.245, 2.672], [5.029, 7.077, 9.184], [6.414, 0.798, 4.429], [7.062, 7.228, 1.056], [8.654, 1.677, 9.458], [3.922, 5.733, 8.992], [1.61, 10.444, 3.07], [0.999, 8.325, 3.045], [3.982, 1.49, 4.849], [2.337, 10.581, 9.936], [0.497, 0.678, 7.779], [5.65, 6.983, 0.24], [0.777, 0.928, 9.797], [4.098, 4.626, 10.558], [0.316, 9.699, 4.73], [10.381, 2.294, 7.283], [0.396, 4.115, 3.784], [1.921, 1.085, 0.782], [7.485, 4.052, 4.912], [0.728, 2.308, 8.735], [8.79, 10.352, 9.336], [4.896, 8.382, 10.183], [5.516, 9.942, 10.286]], "H": [[4.55, 10.062, 3.653], [1.72, 2.969, 8.681], [2.991, 0.021, 0.404], [7.827, 2.861, 7.202], [6.964, 1.769, 4.863], [0.283, 3.045, 6.431], [8.127, 9.556, 9.918], [10.465, 2.945, 0.496], [2.273, 7.568, 6.876], [9.324, 0.753, 5.602], [9.642, 9.568, 4.406], [8.231, 5.918, 5.601], [9.525, 4.137, 8.895], [0.672, 8.985, 0.941], [9.554, 0.271, 0.905], [8.544, 3.727, 5.359], [3.219, 7.489, 4.902], [9.73, 10.044, 2.558]], "N": [[2.219, 9.111, 3.034], [7.329, 4.225, 3.52], [3.408, 6.62, 4.424], [1.204, 0.634, 1.977], [1.023, 6.899, 2.897], [0.871, 0.314, 4.254], [0.727, 8.831, 5.794], [9.966, 4.637, 2.962], [2.634, 2.314, 1.059], [9.033, 1.959, 2.822], [5.08, 0.499, 4.963], [7.12, 0.101, 3.367], [0.981, 2.849, 3.45], [6.007, 10.564, 0.853], [3.204, 1.705, 6.114], [3.076, 9.645, 6.288], [4.715, 9.326, 2.956], [3.107, 0.396, 8.726], [10.017, 6.199, 0.618], [1.109, 4.956, 4.769], [2.765, 4.691, 2.554], [7.268, 8.202, 2.054], [8.125, 4.12, 0.848], [3.838, 2.196, 3.568]], "Si": [[10.129, 6.248, 2.327], [4.122, 2.693, 0.263], [3.768, 7.391, 1.09], [8.625, 3.695, 2.46], [6.205, 1.676, 1.314], [2.425, 0.463, 7.101], [6.305, 10.247, 8.084], [7.375, 2.958, 10.323], [0.118, 1.439, 3.104], [1.217, 4.862, 6.469], [6.487, 7.796, 8.047], [0.417, 6.656, 9.914], [4.837, 9.824, 6.169], [2.495, 5.988, 10.281], [5.974, 7.795, 5.778], [5.677, 4.558, 2.876], [10.319, 6.25, 7.752], [4.946, 5.902, 4.828], [5.928, 4.122, 6.348], [4.577, 1.233, 9.02], [3.444, 4.837, 7.29], [8.206, 7.405, 5.328], [8.61, 7.732, 3.108], [9.908, 8.313, 6.733], [4.263, 2.685, 7.129], [8.348, 5.818, 0.291], [2.528, 2.973, 2.695], [6.605, 4.465, 8.654], [1.087, 8.894, 10.129], [2.126, 5.827, 3.673], [6.278, 9.597, 2.29], [8.144, 6.17, 8.584]]}}, "structure_relaxed_by_dft": {"cubic_cell_side_angstrom": 10.615, "positions_angstrom": {"B": [[8.188, 0.53, 7.895], [2.062, 8.601, 6.342], [9.627, 10.076, 7.74], [4.908, 2.597, 2.471], [10.345, 2.229, 10.174], [5.337, 5.564, 9.869], [3.514, 8.718, 2.547], [9.502, 0.909, 6.747], [10.543, 10.151, 9.192], [9.794, 0.592, 10.401], [5.076, 5.64, 1.139], [8.691, 2.185, 7.645], [3.335, 5.306, 1.435], [9.985, 9.127, 3.293], [9.766, 2.998, 8.745], [7.853, 1.191, 2.607], [4.99, 7.089, 9.125], [6.437, 0.795, 4.404], [6.973, 7.206, 1.054], [8.659, 1.682, 9.437], [3.822, 5.792, 8.998], [1.64, 10.465, 3.072], [1.0, 8.327, 3.112], [4.002, 1.483, 4.82], [2.338, 10.593, 9.96], [0.521, 0.693, 7.765], [5.507, 7.065, 0.22], [0.781, 0.929, 9.773], [4.062, 4.648, 10.56], [0.352, 9.68, 4.706], [10.411, 2.317, 7.297], [0.36, 4.086, 3.787], [1.877, 1.1, 0.781], [7.437, 4.035, 4.889], [0.745, 2.343, 8.757], [8.81, 10.365, 9.297], [5.286, 8.5, 9.831], [5.632, 10.082, 10.193]], "H": [[4.548, 10.151, 3.573], [1.735, 3.023, 8.722], [2.966, 0.094, 0.447], [7.863, 2.891, 7.176], [6.981, 1.778, 4.839], [0.307, 3.099, 6.423], [8.164, 9.511, 9.824], [10.493, 2.928, 0.509], [2.272, 7.53, 6.871], [9.353, 0.808, 5.572], [9.635, 9.583, 4.447], [8.175, 5.929, 5.644], [9.551, 4.156, 8.892], [0.624, 8.969, 0.941], [9.596, 0.23, 0.89], [8.48, 3.697, 5.375], [3.247, 7.477, 4.909], [9.8, 10.046, 2.55]], "N": [[2.216, 9.117, 3.038], [7.299, 4.208, 3.502], [3.375, 6.554, 4.518], [1.177, 0.609, 1.964], [0.991, 6.896, 2.951], [0.905, 0.309, 4.27], [0.732, 8.793, 5.788], [9.952, 4.63, 2.954], [2.507, 2.362, 1.029], [9.059, 1.946, 2.846], [5.105, 0.492, 4.957], [7.146, 0.09, 3.354], [0.966, 2.84, 3.475], [6.109, 10.591, 0.809], [3.249, 1.691, 6.123], [3.08, 9.622, 6.316], [4.69, 9.409, 2.873], [3.11, 0.429, 8.75], [9.941, 6.243, 0.652], [1.07, 4.921, 4.793], [2.73, 4.664, 2.593], [7.225, 8.175, 2.068], [8.101, 4.116, 0.835], [3.824, 2.144, 3.531]], "Si": [[10.093, 6.256, 2.37], [4.11, 2.729, 0.458], [3.732, 7.27, 1.239], [8.621, 3.665, 2.448], [6.327, 1.673, 1.342], [2.427, 0.463, 7.1], [6.348, 10.243, 7.955], [7.349, 2.939, 10.319], [0.123, 1.422, 3.123], [1.165, 4.82, 6.474], [6.575, 7.802, 8.05], [0.379, 6.626, 9.968], [4.83, 9.81, 6.121], [2.463, 6.075, 10.345], [5.955, 7.748, 5.787], [5.665, 4.488, 2.813], [10.311, 6.254, 7.793], [4.938, 5.849, 4.793], [5.866, 4.127, 6.358], [4.586, 1.228, 9.134], [3.41, 4.668, 7.43], [8.193, 7.406, 5.325], [8.586, 7.775, 3.114], [9.904, 8.31, 6.724], [4.365, 2.578, 7.149], [8.279, 5.821, 0.304], [2.51, 2.932, 2.704], [6.553, 4.471, 8.674], [1.122, 8.87, 10.153], [2.097, 5.811, 3.707], [6.287, 9.614, 2.259], [8.138, 6.124, 8.587]]}}, "notes_on_the_results": {"known_limit": "A later test found that the cells of amorphous B₃₄Si₂₉N₂₁H₁₆ at 2.310 g/cm³ (a packing of 91) have partly unmixed. On average, N is 38% of the atoms in a cell's richer half and 2% in the other, where a random mix would give about 27% and 15%. The means over the cells may therefore depend on their size, and needn't be a uniform film's. "}, "run_times": ["melt and quenches on learned NEPs in LAMMPS, and an anneal on PET-MAD-S 1.6, 6 runs (110 to 115 atoms): 4,275 to 5,546 s each on 4 vCPUs (AMD EPYC).", "r²SCAN+rVV10 relaxation in VASP, 6 runs (110 to 115 atoms): 563 to 1,434 s each on 16 vCPUs (AMD EPYC, Intel Xeon).", "r²SCAN response to a field in VASP, with no result: 5,870 s on 16 vCPUs (AMD EPYC).", "r²SCAN+rVV10 elastic constants in VASP, 5 runs (110 to 113 atoms): 688 to 1,520 s each on 16 vCPUs (AMD EPYC).", "HSE06 levels in VASP, 4 runs (112 to 113 atoms): 61 to 94 s each on 16 vCPUs (AMD EPYC).", "r²SCAN optical spectrum in VASP, 4 runs (112 to 113 atoms): 225 to 498 s each on 16 vCPUs (AMD EPYC, Intel Xeon).", "r²SCAN response to a field in VASP, 3 runs (112 to 113 atoms): 815 to 1,480 s each on 16 vCPUs (AMD EPYC, Intel Xeon).", "r²SCAN+rVV10 force constants in VASP, 3 runs (112 to 113 atoms): 381 to 499 s each on 16 vCPUs (AMD EPYC).", "r²SCAN+rVV10 elastic constants in VASP, with no result: 1,051 s on 16 vCPUs (AMD EPYC)."]}